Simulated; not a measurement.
{"formula": "Rb3Eu(BO3)2", "space_group": "Pnnm", "property": "magnetic ground state among collinear orders", "method": {"name": "r²SCAN", "program": "dft", "known_error": "On compounds whose moments are Eu's in our tests, it told rightly whether a magnet has a net moment or is an antiferromagnet in 40 of 65, gave a net moment to 25 of the 51 antiferromagnets, and gave moments to all 6 that have no magnetic order. Its competing phases and elements may have used any of our builds. Put on one zero, their energies agreed within 0.13 meV per atom in nine of ten, but about one magnetic run in fifty ended in another state."}, "notes": ["The moments are spins alone, and a site's is that within a sphere whose radius is about 0.4 of its atom's shortest bond.", "r²SCAN puts Eu's filled 4f levels too high, which narrows the gap of a compound of divalent Eu or closes it, and its volume can be 5% too small. It also binds trivalent Eu too weakly, by about 0.6 eV for each Eu atom beyond its usual error, in our test against measurement.", "Beside the open 4f shell of trivalent Ce, Eu or Yb, the gap in r²SCAN usually opens at the 4f levels, and was 4 to 8 times too narrow in our tests on five oxides."], "caution": "Some of these results are doubtful; see the notes after them.", "structure": {"cell": {"a": 7.104, "b": 9.61, "c": 5.695}, "sites": [["Rb", "2a", 0, 0, 0], ["Rb", "4g", 0.2298, 0.3335, 0], ["Eu", "2d", 0, 0.5, 0.5], ["B", "4g", 0.2305, 0.6672, 0], ["O", "4g", 0.3074, 0.7997, 0], ["O", "8h", 0.191, 0.6009, 0.211]], "relaxed_in": "r²SCAN", "starting_structure": "a guess, made by putting other elements into another crystal's structure, and relaxing or resizing it with learned potentials"}, "values": {"magnetic_order": "ferromagnetic", "kind_of_order_is_decided_in_this_method": true, "net_moment_μB_per_formula_unit": 6.0, "magnetisation_T": 0.36, "site_moments_μB": {"Eu": 6.01}, "list_of_orders": [{"order": "parallel spins", "energy_meV_per_magnetic_atom": 0}, {"order": "spins opposed in none of the Eu–Eu pairs at 5.70 Å, half at 6.62 Å and none at 7.10 Å", "energy_meV_per_magnetic_atom": 1.6}, {"order": "spins opposed in none of the Eu–Eu pairs at 5.70 Å, half at 6.62 Å and all at 7.10 Å", "energy_meV_per_magnetic_atom": 1.6}, {"order": "spins opposed in all of the Eu–Eu pairs at 5.70 Å, half at 6.62 Å and none at 7.10 Å", "energy_meV_per_magnetic_atom": 2.3}]}, "ground_state": {"method": "r²SCAN", "program": "dft", "energy_above_hull_meV_per_atom": 0}, "notes_on_the_results": {"notes": ["By their coarse meshes of k-points, the list's energies can be several meV off.", "Its Eu has a moment of about 6 μB, which marks it as trivalent, or nearly so. The real trivalent ion has no moment in its ground state, since its orbital moment, which is left out here, cancels its spin. r²SCAN also puts its one empty majority-spin 4f level at or just above the Fermi level, which closes any real gap or makes it far too narrow.", "This is the lowest state found from six collinear starts. The list's distances and energies, per Eu, are from rougher runs with fewer k-points, on the structure relaxed from parallel spins. With the full k-points, and relaxed only where that promised a gain, the best other state (spins opposed in all of the pairs at 5.70 Å, half at 6.62 Å and all at 7.10 Å) lies 2.3 meV per Eu higher. The list leaves out further states, from +2.3 up."]}}